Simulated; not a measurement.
{"formula": "La2MnCrO6", "space_group": "P-1", "property": "orbital make-up of the electronic states", "method": {"name": "r²SCAN+U (U = 1.7 eV on Mn and 1 eV on Cr), with Löwdin's projections of the states", "program": "our DFT code", "known_error": "In our tests on eleven compounds of Cr to Ni, VASP's U, which acts on other orbitals than our DFT code's, gave the d states 1 to 9 points more of the valence edge, in one made the lowest empty state another band's, and moved the d states' centre up by up to 0.4 eV and the anion's p down by up to 0.6 in the five where those were compared, while another choice of orbitals often changes a share by 10 to 60% of itself."}, "notes": ["Our DFT code projects the states on free atoms' orbitals, made orthogonal by Löwdin's method, and our own script averages over energy, so counts and shares are approximate.", "A shell's centre is the mean energy of the middle 80% of its filled states, over all its element's atoms, and its marks are the means around their 10% and 90% points. Its count includes its share of the bonds, so a formally empty shell has one too.", "What a shell has below the lowest energy that is counted, as in the 2s bands of N, O and F, is left out, so its count can be short.", "Energies are from the valence-band top, and states are counted down to −12 eV. A shell may have gaps between its marks, so its centre is a mean and needn't be a level. Weight in a distant band can pull a mark far out, and the centre too.", "The U lowers the filled states of the shell that it acts on and raises the empty ones, so these figures depend on its size.", "The shares of the highest filled and the lowest empty state are means over any states that are degenerate with them. Those within 0.3 eV can differ, since a flatter band nearby can outweigh that state.", "The rest of the states lies in shells that aren't named, such as most elements' outer s, or in no orbital, as between the atoms. Most metals' empty p shells aren't projected on, so their neighbours' counts and shares take in part of that weight.", "The d shell of La is wide enough to take in part of the neighbours' states, so its weight in the filled states can be too high.", "The f shell of La is empty in the free atom, so its count is mixed in from other states, and its weight in the filled states depends much on the projection.", "The remaining notes are on the crystal's structure and ground state.", "In our tests on oxides, the gap in r²SCAN with a U missed measured ones by 0.5 eV on average, and was about as often too wide as too narrow.", "r²SCAN+U can choose the wrong magnetic order, or give one to a crystal that really has none."], "caution": "The crystal's structure or ground state is in some doubt; see the notes after the results.", "values": {"filled_shells": {"La 5d": {"electrons_per_atom": 1.1, "centre_eV": -3.84, "lower_mark_eV": -5.6, "upper_mark_eV": -1.9}, "La 4f": {"electrons_per_atom": 0.2, "centre_eV": -2.86, "lower_mark_eV": -4.9, "upper_mark_eV": -1.4}, "Mn 3d": {"electrons_per_atom": 4.9, "centre_eV": -4.03, "lower_mark_eV": -5.9, "upper_mark_eV": -1.2}, "Cr 3d": {"electrons_per_atom": 4.1, "centre_eV": -2.52, "lower_mark_eV": -5.2, "upper_mark_eV": -0.5}, "O 2p": {"electrons_per_atom": 4.9, "centre_eV": -3.42, "lower_mark_eV": -5.5, "upper_mark_eV": -1.6}}, "shares_within_0.3_eV_of_the_valence_band_top_percent": {"O 2p": 44, "Mn 3d": 29, "Cr 3d": 19, "La 5d": 2, "La 4f": 1, "the rest": 5}, "shares_within_0.3_eV_of_the_conduction_band_bottom_percent": {"Mn 3d": 52, "O 2p": 22, "Cr 3d": 17, "La 5d": 1, "La 4f": 1, "the rest": 7}, "shares_of_the_highest_filled_state_percent": {"O 2p": 54, "Mn 3d": 40, "La 5d": 1, "La 4f": 1, "the rest": 4}, "shares_of_the_lowest_empty_state_percent": {"Mn 3d": 52, "Cr 3d": 22, "O 2p": 17, "La 5d": 1, "La 4f": 1, "the rest": 8}}, "structure": {"cell": {"a": 5.601, "b": 5.612, "c": 7.663, "alpha": 89.51, "beta": 89.57, "gamma": 86.42}, "sites": [["La", "2i", 0.0038, 0.5322, 0.2506], ["La", "2i", 0.4914, 0.0295, 0.2496], ["Mn", "1a", 0, 0, 0], ["Mn", "1h", 0.5, 0.5, 0.5], ["Cr", "1b", 0, 0, 0.5], ["Cr", "1e", 0.5, 0.5, 0], ["O", "2i", 0.0746, 0.013, 0.7537], ["O", "2i", 0.2085, 0.2673, 0.4604], ["O", "2i", 0.2306, 0.2941, 0.0388], ["O", "2i", 0.2792, 0.7878, 0.0393], ["O", "2i", 0.2836, 0.7759, 0.4593], ["O", "2i", 0.4269, 0.5158, 0.7461]], "relaxed_in": "r²SCAN+U (U = 1.7 eV on Mn and 1 eV on Cr)", "starting_structure": "a calculated one from the Materials Project"}, "ground_state": {"method": "r²SCAN+U", "program": "our DFT code", "energy_above_hull_meV_per_atom": 20, "magnetic_order": "antiferromagnetic"}, "notes_on_the_results": {"notes": ["The remaining notes are on the crystal's structure and ground state.", "The electrons with a U may settle in several states, and this is the lowest that a search found in this cell."]}, "run_times": {"this_property": ["Our DFT code, r²SCAN+U single point with density of states (40 atoms, 48 k-points, 448-point k-mesh for the density of states, spin-polarised): 5.3 min on 16 vCPUs (AMD EPYC)."]}}